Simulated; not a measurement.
{"formula": "PdGa", "space_group": "P2_13", "property": "core-level shift in X-ray photoemission", "of": {"line": "Ga 2p", "reference": "gallium, in space group 64"}, "method": {"name": "r²SCAN without spin–orbit coupling, with a core electron lifted to the Fermi level on one atom in a supercell of 32 atoms, and the valence electrons relaxed (ΔSCF). Our own script subtracts the reference crystal's result", "program": "VASP 6.6.1", "known_error": "In our tests on 43 lines of metals it missed the measured shifts by 0.3 eV on average, and Pd's and Pt's in intermetallics were about 0.6 too high."}, "notes": ["A positive shift is a higher binding energy than the reference's. The initial-state part is from the level's depth in the ground state, and the screening part is positive where the hole is screened less well than in the reference. Satellites, vibrations and surfaces are left out.", "The level's depth is from the crystal's own cell, and the screening part from two runs of the supercell with the same settings, with the hole and without. There the hole's atom is a species of its own, and the others may have softer PAW files.", "The reference was calculated at its measured structure."], "caution": "The crystal's structure or ground state is in some doubt; see the notes after the results.", "structure": {"cell": {"a": 4.905}, "sites": [["Pd", "4a", 0.3581, 0.3581, 0.3581], ["Ga", "4a", 0.6571, 0.6571, 0.6571]], "relaxed_in": "r²SCAN", "starting_structure": "a measured one from the Crystallography Open Database"}, "values": {"binding_energy_from_the_fermi_level_eV": 1116.37, "binding_energy_shift_eV": -0.03, "initial_state_part_eV": -0.24, "screening_part_eV": 0.21, "counted_from": "the Fermi level", "reference_counted_from": "the Fermi level"}, "ground_state": {"method": "r²SCAN", "program": "our DFT code", "energy_above_hull_meV_per_atom": 0, "magnetic_order": "none"}, "notes_on_the_results": {"notes": ["The remaining notes are on the crystal's structure and ground state.", "Learned potentials relaxed some other structures of this formula and put them higher, and DFT didn't calculate them, so one may still be lower."]}, "run_times": {"this_property": ["VASP, r²SCAN ground state with its core levels, 2 runs: 51 s (8 atoms, 686 k-points) and 2.0 min (4 atoms, 2,700 k-points) on 16 vCPUs.", "VASP, r²SCAN ΔSCF core-level binding energy from a ground state and a core-hole run, 2 runs (32 atoms): 2.7 min (36 k-points) and 2.9 min (4×4×4 k-mesh) on 16 vCPUs.", "Together these used 2.2 vCPU-hours.", "Its runs, timed or not, include those on its reference."]}}